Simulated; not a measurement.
{"formula": "BaFeO3", "space_group": "Pm-3m", "property": "magnetic ground state among collinear orders", "method": {"name": "r²SCAN+U (U = 2.5 eV on Fe)", "program": "dft", "known_error": "On oxides and halides with a U in our tests, it told rightly whether a magnet has a net moment or is an antiferromagnet in 158 of 184, missed measured ordered moments by 0.3 μB on average, and gave an order to 10 of 11 that really have none. Its competing phases and elements may have used one too. Put on one zero, their energies agreed within 0.13 meV per atom in nine of ten, but about one magnetic run in fifty ended in another state."}, "notes": ["The moments are spins alone, and a site's is that within a sphere whose radius is about 0.4 of its atom's shortest bond.", "The polarisation is averaged over about 0.1 eV."], "caution": "Some of these results are doubtful; see the notes after them.", "structure": {"cell": {"a": 3.962}, "sites": [["Ba", "1a", 0, 0, 0], ["Fe", "1b", 0.5, 0.5, 0.5], ["O", "3c", 0, 0.5, 0.5]], "relaxed_in": "r²SCAN+U (U = 2.5 eV on Fe)", "starting_structure": "a calculated one from the Materials Project"}, "values": {"magnetic_order": "ferromagnetic", "kind_of_order_is_decided_in_this_method": true, "net_moment_μB_per_formula_unit": 4.0, "magnetisation_T": 0.75, "site_moments_μB": {"Fe": 3.6, "O": 0.03}, "spin_polarisation_at_fermi_level_percent": 63, "whole_band_gap_of_the_insulating_spin_eV": 1.19, "list_of_orders": [{"order": "parallel spins", "energy_meV_per_magnetic_atom": 0}, {"order": "spins opposed in 1/6 of the Fe–Fe pairs at 3.96 Å", "energy_meV_per_magnetic_atom": 32}, {"order": "spins opposed in 1/3 of the Fe–Fe pairs at 3.96 Å", "energy_meV_per_magnetic_atom": 90}, {"order": "spins opposed in 2/3 of the Fe–Fe pairs at 3.96 Å", "energy_meV_per_magnetic_atom": 168}, {"order": "spins opposed in all of the Fe–Fe pairs at 3.96 Å", "energy_meV_per_magnetic_atom": 312}]}, "measured": ["Measured: saturation moment per atom 0.7 μB (cubic perovskite, powder, in a saturating field, magnetisation)."], "ground_state": {"method": "r²SCAN+U", "program": "dft", "energy_above_hull_meV_per_atom": 48}, "notes_on_the_results": {"notes": ["By their coarse meshes of k-points, the list's energies can be several meV off.", "The crystal lies 48 meV per atom above another structure of this formula, in space group R3m.", "The pairs that O bridges at over 140° are Fe–O–Fe at 3.96 Å (180°).", "This is the lowest state found from six collinear starts. The list's distances and energies, per Fe, are from rougher runs with fewer k-points, on the structure relaxed from parallel spins. With the two compared states relaxed and with the full k-points, the best other state lies 25 meV per Fe higher. The best other state turns over less often than the simplest orders do, as with two layers up and two down. Against parallel spins, one of the simplest lies at +82 meV per Fe with the full k-points, and any that had only a rougher run may lie lower. The list leaves out the state without moments, which lies at +2745.", "The Fe ions lie on a symmetry axis and, by a rough count from the net moment, may have their d level partly filled, and no run started from a Jahn–Teller distortion that alternates from ion to ion. So r²SCAN+U could have missed a gap that needs such a distortion, or an order of the orbitals or charges.", "The electrons with a U may settle in several states, and this is the lowest that a search found in this cell.", "It is a half-metal, with its gap in the minority spin. The polarisation's average reaches an edge of that gap, so the polarisation isn't a half-metal's 100% in the other spin, and the crystal may only be near one.", "The crystal comes out as a metal with its U, which suits insulators: a U favours moments, and an order of charges or orbitals that would open a gap can be missed."]}}